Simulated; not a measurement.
{"formula": "NaLiGe2Cl6", "space_group": "R3", "property": "spin–orbit splittings at the band edges", "method": {"name": "r²SCAN with spin–orbit coupling", "program": "dft", "known_error": "In our tests on 11 semiconductors with no atom heavier than tellurium, r²SCAN's split-off energies were typically 5% under the measured ones (in Carrier and Wei, arXiv:cond-mat/0403409), while its gaps are usually too narrow, and its spin splittings have had only one test against measurement (Sakano et al., arXiv:1205.3005)."}, "notes": ["The bands, and so the gap, were made self-consistent with spin–orbit coupling, with no atom moved.", "Coordinates of k are in the reciprocal axes of the conventional cell.", "The remaining notes are on the crystal's structure and ground state.", "The gap of a halide in r²SCAN+rVV10 is typically 25 to 35% too narrow, by our tests."], "structure": {"cell": {"a": 6.87, "c": 19.2}, "sites": [["Na", "3a", 0, 0, 0], ["Li", "3a", 0, 0, 0.4973], ["Ge", "3a", 0, 0, 0.1739], ["Ge", "3a", 0, 0, 0.668], ["Cl", "9b", 0.02, 0.4127, 0.7695], ["Cl", "9b", 0.0335, 0.6209, 0.262]], "relaxed_in": "r²SCAN+rVV10", "starting_structure": "a calculated one from the Alexandria database"}, "values": {"r²SCAN_gap_without_the_coupling_eV": 4.0, "r²SCAN_gap_with_the_coupling_eV": 3.97, "valence_top_at": "near k = (0.03, 0, 0.03)", "conduction_bottom_at": "near k = (0.03, 0, 0.03)", "valence_spin_splitting_meV": 0, "valence_spin_splitting_coefficient_α_eV_Å": 0.06, "conduction_spin_splitting_meV": 8, "conduction_spin_splitting_coefficient_α_eV_Å": 0.14}, "ground_state": {"method": "r²SCAN+rVV10", "program": "dft", "energy_above_hull_meV_per_atom": 30, "magnetic_order": "none"}, "notes_on_the_results": {"notes": ["Without the coupling, neither edge is a threefold level that lies clear of the other bands, so no split-off energy is given.", "Spins at the valence edge: the band's two branches lie within 1 meV of each other. Near Γ they part by 2αk, with a linear coefficient α of 0.06 eV Å across [0 0 1] and next to nothing along it. The spins circle round the point at right angles to k, in Rashba's pattern. Their component along any one axis makes up at most 50% of their squared length, with each direction of k weighted by its splitting squared. Rashba's pattern makes up 100% of the spins' squared length, with the same weights.", "Spins at the conduction edge: the band's two branches lie 8.3 meV apart. The edge lies 0.031 Å⁻¹ from Γ, where time reversal makes them meet, and 1.9 meV lower than the band there. Near Γ they part by 2αk, with a linear coefficient α of 0.14 eV Å in every direction. The spins keep mostly to one axis, along [0 0 1]. Their component along it makes up 100% of their squared length, with each direction of k weighted by its splitting squared. But the spin–orbit field that splits the branches keeps less to one axis than the spins do, since they follow it more fully along some axes than along others. The field's share, which is the largest α² over the sum of α² along α's three principal axes, is 35%, and counts as the overall share. Rashba's pattern makes up 0% of the spins' squared length, with the same weights."]}, "run_times": {"this_property": ["r²SCAN single point, 2 runs (10 atoms): 10 s (50 k-points) and 14 s (196 k-points) on 4 vCPUs (Intel Xeon).", "r²SCAN single point with band energies, 3 runs (10 atoms, 50 k-points): from 9 s (bands at 18 k-points) to 18 s (bands at 15 k-points) on 4 vCPUs (Intel Xeon), summing to 40 s.", "r²SCAN+SOC single point with band energies (10 atoms, 50 k-points, with a search for the band edges over many further k-points): 47 s on 16 vCPUs (Intel Xeon).", "Together these used 17 vCPU-minutes."]}}